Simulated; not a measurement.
{"formula": "SrAl2Si2", "space_group": "P-3m1", "property": "band gap", "method": {"name": "HSE06, without phonons or spin–orbit coupling", "program": "dft", "known_error": "In our tests HSE06 closed several narrow gaps, of up to 0.3 eV, and an optical one of 0.75 eV. A zero can also be false where the real crystal has a lower symmetry."}, "caution": "The crystal's structure or ground state is in some doubt; see the notes after the results.", "values": {"band_gap_eV": 0.0}, "structure": {"cell": {"a": 4.191, "c": 7.442}, "sites": [["Sr", "1a", 0, 0, 0], ["Al", "2d", "1/3", "2/3", 0.3757], ["Si", "2d", "1/3", "2/3", 0.7226]], "relaxed_in": "r²SCAN", "starting_structure": "a calculated one from the Materials Project"}, "ground_state": {"method": "r²SCAN", "program": "dft", "energy_above_hull_meV_per_atom": 0, "band_gap_eV": 0.0, "magnetic_order": "none"}, "notes_on_the_results": {"notes": ["The valence and conduction bands overlap, by at least 0.10 eV.", "The remaining notes are on the crystal's structure and ground state.", "Learned potentials relaxed some other structures of this formula and put them higher, and DFT didn't calculate them, so one may still be lower."]}, "run_times": {"this_property": ["HSE06 single point with band energies (5 atoms, 196 k-points, bands at 2 k-points): 26 s on 16 vCPUs (Intel Xeon)."]}}